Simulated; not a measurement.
{"material": "amorphous Si₄₄B₃₀C₁₈H₈ at 2.402 g/cm³", "family": "covalent amorphous films", "design": {"base": "Si", "second": "H", "second_percent": 8, "third": "C", "third_percent": 18, "fourth": "B", "fourth_percent": 30, "packing": 100}, "nominal_atomic_percent": {"B": 30.0, "C": 18.0, "H": 8.0, "Si": 44.0}, "method": "One cell of this glass, which learned potentials quenched from the melt and DFT then relaxed. One cell's values scatter about the glass's. Springs hindered gas molecules from forming while it was hot, and where there is Si they also hinder any O from bonding to C or H. The density is an input. So fast a quench leaves far more dangling bonds than a real film has, and the composition may really crystallise or unmix. VASP then calculated the cells in r²SCAN+rVV10 at one k-point, without spin. A cell counts as relaxed if no force is over 0.15 eV/Å. A learned potential proposes how the ions follow a strain or a field, and directions in which it slides are pinned. That can leave one cell's modulus a fifth too high. The moduli are Voigt's averages, an upper bound. Neighbours are counted within 0.4 Å of the sum of their covalent radii but not across four-membered rings, and their means are over the atoms other than hydrogen. The mean bond length averages each kind of bond's median, and leaves out bonds to hydrogen. The formation energy is from the elements' crystals and molecules, whose runs had their own cutoff and k-meshes, with no correction. The electrons' responses are plain r²SCAN's. The spectrum is of independent electrons on a finer mesh, with the empty bands raised by HSE06's shift. The index is at 633 nm, from ε∞ in a finite field, with that spectrum's dispersion. A defect's absorption can pull a cell's index below √ε∞.", "check_against_measurements": {"summary": "Against measurements on deposited films, at their measured densities, this method's mean error, and its root-mean-square error in a change, were: Young's modulus 15% high and 31% (9 cases, and 4 with no value); index 31% high and 76% (10 cases, and 7 with no value); dielectric constant κ 4% low and 23% (13 cases, and 1 with no value). Over amorphous materials of all sorts, they were 1% high and 2% for 50 bond lengths, and 1% high and 13% for 53 coordination numbers. The index did no better than predicting no change. No formation energy or thermal conductivity was compared.", "properties": {"Young's modulus": {"bar": "missed, with an error in a change of 31%, against a bar of 22% and 143% for predicting no change", "least_change_taken_as_resolved": "37%"}, "dielectric constant κ": {"bar": "missed, with an error in a change of 23%, against a bar of 15% and 40% for predicting no change", "least_change_taken_as_resolved": "27%"}, "mean bond length": {"bar": "missed, with an error in a change of 2.7% among films, against a bar of 2% and 22% for predicting no change", "least_change_taken_as_resolved": "4%"}, "mean coordination number": {"bar": "missed, with an error in a change of 13% (15% among films), against a bar of 10% and 69% for predicting no change", "least_change_taken_as_resolved": "17%"}}, "failed": {"refractive index": "an error in a change of 76%, against a bar of 3.5% and 18% for predicting no change"}}, "atoms_in_the_cell": {"B": 32, "C": 19, "H": 8, "Si": 47}, "density_g_per_cm3": 2.402, "youngs_modulus_gpa": 166.438, "mean_coordination": 4.143, "mean_bond_length_angstrom": 2.014, "formation_energy_ev_per_atom": 0.305, "pressure_gpa": -2.594, "bulk_modulus_gpa": 105.348, "shear_modulus_gpa": 67.292, "hse06_gap_between_levels_at_gamma_ev": 0.465, "failures": ["It gave no response to a field. Its ε∞ was very uneven or far too large, as a level in the gap can make it, and is left out."], "structure_from_the_learned_potential": {"cubic_cell_side_angstrom": 10.956, "positions_angstrom": {"B": [[2.435, 4.663, 0.297], [4.749, 0.809, 9.029], [8.16, 10.552, 3.768], [5.517, 10.704, 0.835], [4.106, 10.073, 9.662], [2.629, 7.228, 7.667], [8.68, 1.641, 6.486], [9.241, 8.052, 7.578], [4.967, 9.312, 10.91], [3.451, 10.484, 6.951], [10.001, 9.063, 10.217], [3.831, 2.463, 1.176], [1.679, 3.99, 4.886], [10.289, 1.633, 8.873], [10.08, 0.992, 7.124], [5.3, 8.6, 3.361], [4.053, 3.203, 9.759], [10.413, 9.513, 2.742], [2.895, 4.46, 3.905], [0.463, 4.569, 5.921], [4.94, 1.363, 0.359], [1.643, 7.321, 2.655], [7.328, 4.904, 9.887], [7.262, 1.15, 7.15], [1.15, 8.87, 2.266], [4.419, 9.529, 1.49], [0.297, 2.521, 7.666], [2.981, 2.129, 7.693], [0.083, 7.869, 3.387], [5.677, 10.534, 10.038], [0.46, 7.098, 8.887], [8.762, 9.098, 8.862]], "C": [[5.17, 2.074, 9.894], [3.221, 3.499, 8.45], [3.363, 9.983, 5.457], [1.926, 6.408, 8.808], [10.721, 10.526, 6.942], [10.901, 7.775, 10.222], [8.963, 5.143, 9.728], [0.411, 8.173, 4.96], [2.65, 8.398, 3.154], [3.919, 8.813, 2.652], [9.751, 10.352, 3.933], [1.562, 1.772, 7.122], [3.73, 3.772, 0.237], [1.116, 4.063, 10.474], [0.238, 4.101, 7.511], [4.057, 0.93, 7.598], [8.523, 8.454, 6.219], [10.464, 7.031, 7.647], [2.533, 6.941, 6.146]], "H": [[8.24, 10.384, 0.842], [7.596, 10.425, 4.839], [9.442, 4.227, 10.101], [8.626, 8.745, 10.07], [4.599, 4.388, 0.517], [6.518, 10.7, 1.579], [10.678, 3.709, 1.798], [10.418, 4.295, 5.241]], "Si": [[0.589, 6.65, 6.066], [5.684, 6.781, 4.27], [5.198, 1.457, 4.337], [4.561, 4.122, 7.189], [6.887, 2.921, 10.242], [1.632, 4.543, 8.724], [6.345, 5.329, 8.129], [6.06, 4.964, 2.732], [10.245, 10.546, 8.783], [7.276, 10.531, 8.726], [2.822, 6.59, 10.484], [1.527, 10.893, 7.547], [9.714, 10.176, 0.933], [1.486, 1.973, 5.216], [5.062, 7.395, 10.448], [3.006, 0.446, 4.284], [0.501, 2.291, 10.517], [2.301, 1.146, 0.652], [1.432, 8.346, 0.266], [8.294, 1.793, 8.798], [4.284, 3.275, 3.013], [2.138, 5.451, 2.333], [8.082, 7.399, 1.37], [7.947, 6.974, 5.144], [9.766, 6.424, 10.951], [10.053, 1.545, 1.342], [10.092, 9.419, 5.537], [6.85, 9.263, 6.689], [5.702, 7.59, 8.101], [5.42, 1.878, 6.647], [9.725, 5.227, 7.948], [7.952, 2.599, 1.458], [9.296, 6.699, 3.213], [6.505, 5.896, 0.558], [8.288, 3.071, 5.056], [5.166, 9.871, 4.927], [2.152, 10.333, 10.001], [3.732, 5.629, 5.424], [7.078, 9.258, 2.585], [1.641, 10.852, 2.496], [7.928, 4.996, 6.427], [3.709, 8.891, 8.111], [7.363, 1.45, 3.442], [8.364, 4.379, 3.006], [2.314, 8.464, 5.02], [10.77, 0.971, 3.63], [0.29, 4.849, 1.006]]}}, "structure_relaxed_by_dft": {"cubic_cell_side_angstrom": 10.956, "positions_angstrom": {"B": [[2.436, 4.63, 0.279], [4.736, 0.882, 9.033], [8.199, 10.581, 3.755], [5.474, 10.723, 0.891], [3.9, 10.34, 9.894], [2.589, 7.245, 7.72], [8.739, 1.642, 6.477], [9.22, 8.046, 7.57], [4.86, 9.348, 10.916], [3.558, 10.511, 6.983], [9.921, 8.983, 10.226], [4.105, 2.626, 1.274], [1.65, 4.208, 4.88], [10.348, 1.548, 8.843], [10.082, 0.917, 7.108], [5.281, 8.612, 3.42], [4.037, 3.21, 9.744], [10.38, 9.422, 2.701], [2.924, 4.436, 3.92], [0.399, 4.543, 5.925], [4.801, 1.361, 0.393], [1.697, 7.287, 2.662], [7.288, 4.922, 9.937], [7.305, 1.312, 7.206], [1.151, 8.837, 2.264], [4.319, 9.624, 1.493], [0.309, 2.497, 7.617], [2.964, 2.156, 7.626], [0.101, 7.802, 3.403], [5.614, 10.604, 10.05], [0.428, 7.063, 8.91], [8.794, 9.133, 8.854]], "C": [[5.187, 2.117, 9.91], [3.184, 3.477, 8.453], [3.226, 10.101, 5.472], [1.902, 6.384, 8.825], [10.741, 10.461, 6.897], [10.855, 7.706, 10.249], [8.947, 5.124, 9.78], [0.392, 8.139, 4.969], [2.654, 8.413, 3.193], [3.923, 8.818, 2.677], [9.811, 10.331, 3.884], [1.581, 1.817, 6.927], [3.757, 3.782, 0.253], [1.131, 3.991, 10.471], [0.208, 4.068, 7.509], [4.053, 0.965, 7.606], [8.491, 8.446, 6.222], [10.433, 6.997, 7.659], [2.529, 6.984, 6.187]], "H": [[8.21, 10.395, 0.817], [7.621, 10.444, 4.828], [9.404, 4.185, 10.149], [8.569, 8.715, 10.034], [4.598, 4.48, 0.473], [6.551, 10.703, 1.557], [10.733, 3.729, 1.889], [10.302, 4.374, 5.298]], "Si": [[0.591, 6.662, 6.098], [5.659, 6.788, 4.341], [5.286, 1.493, 4.396], [4.552, 4.135, 7.23], [6.885, 2.941, 10.283], [1.61, 4.523, 8.719], [6.307, 5.336, 8.17], [6.13, 5.027, 2.779], [10.463, 10.453, 8.798], [7.257, 10.574, 8.712], [2.815, 6.574, 10.494], [1.547, 10.931, 7.274], [9.675, 10.131, 0.923], [1.538, 2.12, 5.052], [5.042, 7.423, 10.475], [3.114, 0.54, 4.179], [0.654, 2.15, 10.464], [2.568, 0.764, 0.25], [1.395, 8.213, 0.319], [8.324, 1.835, 8.858], [4.422, 3.324, 3.119], [2.146, 5.428, 2.332], [8.026, 7.418, 1.411], [7.928, 6.938, 5.169], [9.724, 6.393, 0.042], [10.137, 1.502, 1.26], [10.072, 9.386, 5.496], [6.812, 9.236, 6.78], [5.625, 7.591, 8.153], [5.447, 1.954, 6.688], [9.686, 5.192, 7.996], [8.029, 2.592, 1.442], [9.274, 6.692, 3.232], [6.458, 5.915, 0.585], [8.291, 3.073, 5.088], [5.136, 9.911, 5.004], [1.851, 9.99, 9.694], [3.718, 5.644, 5.509], [7.07, 9.314, 2.599], [1.834, 10.806, 2.351], [7.896, 4.983, 6.468], [3.559, 8.943, 8.209], [7.417, 1.464, 3.429], [8.419, 4.345, 3.029], [2.277, 8.486, 5.032], [10.925, 0.901, 3.463], [0.292, 4.793, 0.967]]}}, "run_times": ["melt and quenches on learned NEPs in LAMMPS, and an anneal on PET-MAD-S 1.6, 6 runs (105 to 106 atoms): 3,027 to 5,279 s each on 4 vCPUs (AMD EPYC, Intel Xeon).", "r²SCAN+rVV10 relaxation in VASP, 6 runs (105 to 106 atoms): 534 to 1,345 s each on 16 vCPUs (AMD EPYC).", "r²SCAN response to a field in VASP, 4 runs (105 to 106 atoms): 1,145 to 2,330 s each on 16 vCPUs (AMD EPYC, Intel Xeon).", "r²SCAN+rVV10 force constants in VASP, 4 runs (105 to 106 atoms): 357 to 718 s each on 16 vCPUs (AMD EPYC).", "r²SCAN+rVV10 elastic constants in VASP, 6 runs (105 to 106 atoms): 835 to 1,280 s each on 16 vCPUs (AMD EPYC, Intel Xeon).", "HSE06 levels in VASP, 4 runs (105 to 106 atoms): 69 to 87 s each on 16 vCPUs (AMD EPYC, Intel Xeon).", "r²SCAN optical spectrum in VASP, 4 runs (105 to 106 atoms): 278 to 490 s each on 16 vCPUs (AMD EPYC)."]}